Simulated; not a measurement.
{"formula": "NiSi", "space_group": "Pnma", "property": "relaxed structure and ground state", "method": {"name": "rVV10", "program": "VASP 6.6.1", "in_general": "The crystal is relaxed with density functional theory in VASP, a plane-wave PAW code, using rVV10, a nonlocal van der Waals functional, with spin. DFT starts from a learned potential's guess (PET-MAD or PET-OMat) where that lies near the starting structure, and from the starting structure too where the guess goes far. A few collinear magnetic orders are tried wherever a moment survives, and the relaxation keeps the starting symmetry unless such an order lowers it. All this is at 0 K, for perfectly ordered crystals, without zero-point energy, spin–orbit coupling or a Hubbard U. VASP gives the energies, forces and stresses, and our own optimiser moves the atoms and the cell, with the stress corrected for the finite cutoff."}, "values": {"volume_Å3_per_atom": 12.46, "density_g_per_cm3": 5.78, "formation_energy_eV_per_atom": -0.394, "band_gap_eV": 0.0, "magnetic_order": "none"}, "structure": {"cell": {"a": 5.201, "b": 3.378, "c": 5.673}, "sites": [["Ni", "4c", 0.0075, 0.25, 0.189], ["Si", "4c", 0.1795, 0.25, 0.582]], "relaxed_in": "rVV10", "starting_structure": "a measured one from the Crystallography Open Database", "before_relaxation": {"space_group": "Pnma", "cell": {"a": 5.173, "b": 3.338, "c": 5.605}, "sites": [["Ni", "4c", 0.0078, 0.25, 0.1875], ["Si", "4c", 0.1787, 0.25, 0.5825]]}}, "measured": ["Measured at an unlisted temperature: a = 5.173 Å, b = 3.338 Å and c = 5.605 Å (Lord et al., Journal of Applied Crystallography, 2015; COD 2300558). The relaxed volume is 3.0% larger. In the measured cell, the relaxed fractional coordinates put every atom within 0.01 Å of its measured place."], "notes_on_the_results": {"notes": ["Relaxed NiSi: space group Pnma, 8 atoms in the primitive cell, 12.46 Å³ per atom, 5.78 g/cm³", "Neighbours: Ni has 6 Si at 2.30 to 2.42 Å and 4 Ni (2 at 2.69 and 2 at 2.73 Å). Si has 6 Ni at 2.30 to 2.42 Å and 2 Si at 2.68 Å.", "Formation energy: −0.394 eV per atom, from ferromagnetic fcc Ni (space group Fm-3m) and Si (space group Fd-3m).", "Magnetism: no moments. No lower state came from starting with parallel spins.", "Band gap (rVV10): none, so it is a metal. Its electrons could fill whole bands, but these overlap the next by at least 1.93 eV. The density of states at the Fermi level, averaged over about 0.1 eV, is 0.28 per eV per atom."]}, "run_times": {"this_calculation": ["VASP, rVV10 single point, 5 runs (8 atoms): from 35 s (54 k-points, spin-polarised, light settings) to 78 s (450 k-points) on 16 vCPUs, summing to 4.5 min.", "The learned potential PET-OMat, finite-difference Hessian to precondition DFT's relaxation, 2 runs (8 atoms): 9 to 11 s each on 4 vCPUs (AMD EPYC).", "VASP, rVV10 relaxation, 2 runs (8 atoms): 2.9 min (192 k-points, 4 steps) and 6.7 min (450 k-points, 5 steps) on 16 vCPUs (AMD EPYC).", "VASP, rVV10 single point with band energies (8 atoms, 450 k-points, bands at 222 k-points): 3.7 min on 16 vCPUs (Intel Xeon).", "Together these used 4.7 vCPU-hours."]}}